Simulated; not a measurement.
{"formula": "Be(OH)2", "space_group": "P2_12_12_1", "property": "elastic stiffness", "method": {"name": "r²SCAN, from the stresses under strains of about 1% with the atoms relaxed, at 0 K", "program": "dft", "known_error": "In our tests of r²SCAN on semiconductors and insulators without moments, the bulk modulus was typically 6% from the measured one (167 crystals), and the shear modulus 4%, mostly too high (57)."}, "notes": ["The constants are the independent ones, in Voigt's notation, with x along a and y in the plane of a and b.", "The first three moduli are a polycrystal's, as Hill's means of Reuss's and Voigt's bounds, and they give the sound speeds and the Debye temperature. The hydrostatic bulk modulus is a single crystal's, in the limit of zero pressure. The minimum conductivity is Cahill's estimate of what vibrations alone would carry in the same solid fully disordered, at high temperature, and isn't the crystal's.", "An elastically stable crystal can still have unstable vibrations.", "The remaining notes are on the crystal's structure and ground state.", "The gap in r²SCAN is typically 20 to 30% too narrow, by our tests."], "structure": {"cell": {"a": 4.506, "b": 4.632, "c": 6.964}, "sites": [["Be", "4a", 0.0373, 0.1992, 0.1265], ["O", "4a", 0.1573, 0.9059, 0.2274], ["O", "4a", 0.1811, 0.6099, 0.5513], ["H", "4a", 0.1443, 0.0781, 0.7822], ["H", "4a", 0.2277, 0.4067, 0.5701]], "relaxed_in": "r²SCAN", "starting_structure": "a measured one from the Crystallography Open Database"}, "values": {"bulk_modulus_GPa": 56.8, "shear_modulus_GPa": 41.7, "young_modulus_GPa": 101, "poisson_ratio": 0.21, "elastically_stable": true, "elastic_constants_GPa": {"C11": 105, "C12": 5.0, "C13": 40.3, "C22": 121, "C23": 51.7, "C33": 98.6, "C44": 51.8, "C55": 61.4, "C66": 35.1}, "density_g_per_cm3": 1.97, "hydrostatic_bulk_modulus_GPa": 56.1, "bulk_modulus_bounds_GPa": [56.1, 57.6], "shear_modulus_bounds_GPa": [38.6, 44.8], "universal_anisotropy_index": 0.83, "bulk_over_shear_modulus": 1.36, "young_moduli_along_x_y_z_GPa": [85.6, 90.9, 62.6], "linear_compressibilities_along_x_y_z_per_TPa": [7.87, 6.42, 3.56], "longitudinal_sound_speed_km_per_s": 7.56, "transverse_sound_speed_km_per_s": 4.61, "mean_sound_speed_km_per_s": 5.09, "debye_temperature_K": 782, "minimum_lattice_thermal_conductivity_W_per_m_K": 2.5}, "measured": ["Measured: density 1.909 g/cm³.", "Measured: density 1.92 g/cm³ (behoite (β)).", "Measured: density 1.92 g/cm³ (298 K)."], "ground_state": {"method": "r²SCAN", "program": "dft", "energy_above_hull_meV_per_atom": 0, "magnetic_order": "none"}, "run_times": {"this_property": ["r²SCAN relaxation in a fixed cell for the elastic constants, 7 runs (20 atoms, 150 k-points): from 7 s (1 step) to 16 s (5 steps) on 16 vCPUs (AMD EPYC), summing to 80 s."]}}